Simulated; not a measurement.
{"formula": "Sr2Pd3InSb4", "space_group": "P-4m2", "property": "electric field gradients and quadrupole couplings", "method": {"name": "r²SCAN+rVV10", "program": "our DFT code", "known_error": "In our tests on 74 crystals, 83 quadrupole couplings of various elements lay typically 10% from the measured ones, and within 25% four times in five, though small ones can be far off."}, "notes": ["The gradients are for atoms at rest. Vzz is the tensor's principal value of largest size. A coupling is the size of eQVzz/h, for the isotope's tabulated quadrupole moment Q (Stone, IAEA, INDC(NDS)-0833, 2021). A site's number counts its element's sites in the structure's order.", "Spin–orbit coupling is left out, which can move the gradients at and beside In and Sb. In our tests it moved some heavy elements' by next to nothing, and Bi's in Bi₂Se₃ by over half."], "caution": "Some of these results are doubtful; see the notes after them.", "structure": {"cell": {"a": 4.567, "c": 11.655}, "sites": [["Sr", "2g", 0, 0.5, 0.2581], ["Pd", "1a", 0, 0, 0], ["Pd", "2g", 0, 0.5, 0.6271], ["In", "1b", 0.5, 0.5, 0], ["Sb", "1c", 0.5, 0.5, 0.5], ["Sb", "1d", 0, 0, 0.5], ["Sb", "2g", 0, 0.5, 0.8525]], "relaxed_in": "r²SCAN+rVV10", "starting_structure": "a calculated one from the Alexandria database"}, "values": {"sites": {"Sr": {"Vzz_1e21_V_per_m2": 2.59, "asymmetry": 0.43, "isotope": "87Sr", "quadrupole_coupling_size_MHz": 19.1, "highest_NQR_line_MHz": 3.13}, "Pd1": {"Vzz_1e21_V_per_m2": -2.73, "asymmetry": 0.0, "isotope": "105Pd", "quadrupole_coupling_size_MHz": 43.5, "highest_NQR_line_MHz": 13.1}, "Pd2": {"Vzz_1e21_V_per_m2": -3.8, "asymmetry": 0.17, "isotope": "105Pd", "quadrupole_coupling_size_MHz": 60.7, "highest_NQR_line_MHz": 18.1}, "In": {"Vzz_1e21_V_per_m2": -5.15, "asymmetry": 0.0, "isotope": "115In", "quadrupole_coupling_size_MHz": 96.1, "highest_NQR_line_MHz": 16.0}, "Sb1": {"Vzz_1e21_V_per_m2": -23.2, "asymmetry": 0.0, "Vzz_axis": "along c", "isotope": "121Sb", "quadrupole_coupling_size_MHz": 305, "highest_NQR_line_MHz": 91.4}, "Sb2": {"Vzz_1e21_V_per_m2": -25.3, "asymmetry": 0.0, "Vzz_axis": "along c", "isotope": "121Sb", "quadrupole_coupling_size_MHz": 332, "highest_NQR_line_MHz": 99.6}, "Sb3": {"Vzz_1e21_V_per_m2": 9.87, "asymmetry": 0.6, "Vzz_axis": "at right angles to c", "isotope": "121Sb", "quadrupole_coupling_size_MHz": 130, "highest_NQR_line_MHz": 36.6}}}, "ground_state": {"method": "r²SCAN+rVV10", "program": "our DFT code", "energy_above_hull_meV_per_atom": 60, "magnetic_order": "none"}, "notes_on_the_results": {"notes": ["By Löwdin's projections, Sb1's p orbital along the axis of Vzz holds 1.31 electrons, and the two across it 1.04 each on average; Sb2's p orbital along the axis of Vzz holds 1.32 electrons, and the two across it 1.02 each on average; Sb3's p orbital along the axis of Vzz holds 1.11 electrons, and the two across it 1.25 each on average. These counts move charge from anions to cations, so they compare only between sites with like neighbours, and to about 0.03 electron. In our tests such counts followed large changes of a gradient, but not always those of about 10%.", "The gradient at Pd1 and Pd2 is what is left of large parts that cancel. In our repeats of gradients over 0.3 × 10²¹ V/m² that passed our other checks, our DFT code's and VASP's sizes differed by over a quarter at 3 of 36 sites of Pd and 12 of 55 of Pt.", "At Sr, Pd1, Pd2 and In, a coarser mesh of k-points may change the gradient by up to a quarter, or by 0.04 × 10²¹ V/m² where it is small."]}, "run_times": {"this_property": ["Our DFT code, r²SCAN+rVV10 single point with electric field gradients, 2 runs (10 atoms): 23 s (768 k-points) and 32 s (1,620 k-points) on 16 vCPUs (AMD EPYC).", "Our DFT code, r²SCAN+rVV10 single point (10 atoms, 384 k-points): 50 s on 4 vCPUs (AMD EPYC).", "Together these used 18 vCPU-minutes."]}}